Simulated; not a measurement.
{"formula": "Sc3O2F5", "space_group": "Pnma", "property": "relaxed structure and formation energy", "method": {"name": "r²SCAN", "program": "dft", "known_error": "On oxides and halides in our tests, it missed measured formation enthalpies by 0.07 eV per atom and volumes by 1% on average. Its competing phases and elements may have used any of our builds. Put on one zero, their energies agreed within 0.13 meV per atom in nine of ten, but about one magnetic run in fifty ended in another state."}, "notes": ["A learned potential took the relaxation's first steps, and DFT finished it. No distortion of lower symmetry was looked for, except any that an order of spins or orbitals brings, so the crystal may be unstable against one.", "The hull is built from a list of measured and predicted phases of these elements, in the same method. Most of those were relaxed by a learned potential and then loosely by DFT, which in a few left the potential's cell as it was.", "In our tests the cohesive energies of 22 transition metals missed by 0.4 eV per atom on average, and a compound carries its elements' errors in proportion.", "A label such as Sc1 counts that element's sites, in the structure's order.", "The formation energy is relative to hcp Sc (ferromagnetic in r²SCAN, unlike the real metal; the moments lower that metal by about 40 meV per Sc atom), O₂ molecules and F₂ molecules.", "Our list of phases has no other structure of this formula, so none was compared.", "The gap of a halide in r²SCAN is typically 25 to 35% too narrow, by our tests."], "values": {"formation_energy_eV_per_atom": -4.145, "energy_above_hull_meV_per_atom": 3, "cohesive_energy_eV_per_atom": 6.36, "band_gap_eV": 5.39, "gap_is_direct": false, "least_direct_gap_eV": 5.46, "density_g_per_cm3": 4.06, "volume_Å3_per_atom": 10.7, "magnetic_order": "none", "dimensions_of_bonding": 3, "is_polar": false, "nearest_neighbours_Å": {"Sc–F": 2.05, "Sc–O": 2.05}, "neighbours": {"Sc1": "4 F (1 at 2.08, 1 at 2.15 and 2 at 2.43 Å) and 4 O (2 at 2.11 and 2 at 2.17 Å) [1 more F at 3.10 Å]", "Sc2": "5 F at 2.05 to 2.26 Å and 2 O at 2.05 and 2.09 Å [1 more F at 2.71 Å]", "O": "4 Sc at 2.05 to 2.17 Å", "F1": "2 Sc at 2.08 and 2.15 Å (138° apart)", "F2": "3 Sc (1 at 2.11, 1 at 2.19 and 1 at 2.26 Å)", "F3": "3 Sc (1 at 2.05, 1 at 2.11 and 1 at 2.43 Å, the nearest two 141° apart)"}, "shortest_distances_of_other_pairs_Å": {"Sc–Sc": 3.25}, "lowest_mixture_of_other_formulas": [{"formula": "ScOF", "space_group": "P2_1/c", "share_of_atoms": 0.6, "formation_energy_eV_per_atom": -4.077, "structure_is_from": "the Materials Project"}, {"formula": "ScF3", "space_group": "Pm-3m", "share_of_atoms": 0.4, "formation_energy_eV_per_atom": -4.256, "structure_is_from": "the Materials Project"}], "energy_above_that_mixture_meV_per_atom": 3}, "structure": {"cell": {"a": 5.263, "b": 16.363, "c": 4.972}, "sites": [["Sc", "4c", 0.2359, 0.25, 0.0466], ["Sc", "8d", 0.1672, 0.097, 0.4578], ["O", "8d", 0.0408, 0.6691, 0.7991], ["F", "4c", 0.0983, 0.25, 0.6537], ["F", "8d", 0.1215, 0.5159, 0.7155], ["F", "8d", 0.1642, 0.6225, 0.3189]], "relaxed_in": "r²SCAN", "before_relaxation": {"source": "a guess, made by putting other elements into another crystal's structure, and relaxing or resizing it with learned potentials", "space_group": "Pnma", "cell": {"a": 5.258, "b": 16.396, "c": 4.966}, "sites": [["Sc", "4c", 0.2373, 0.25, 0.0474], ["Sc", "8d", 0.1672, 0.0972, 0.4577], ["O", "8d", 0.0411, 0.6693, 0.7992], ["F", "4c", 0.0997, 0.25, 0.653], ["F", "8d", 0.1195, 0.5159, 0.7176], ["F", "8d", 0.1664, 0.6227, 0.32]]}}, "notes_on_the_results": {"notes": ["Through its 4 O and 4 F, Sc1 shares edges with 6 Sc, and corners with 6 Sc. Through its 2 O and 5 F, Sc2 shares edges with 5 Sc, and corners with 6 Sc.", "The relaxed crystal is itself among the listed phases, one built by analogy with a form of Er₃O₂F₅.", "No moments survive from a start with parallel spins.", "The band gap is indirect, from Γ to a point near k = (0, 0, 0.4). The least direct gap lies at a point near k = (0, 0, 0.33). Here k is in the reciprocal axes of the conventional cell."]}, "run_times": {"relaxation_and_ground_state": ["The learned potential PET-MAD, first guess at the structure, which DFT may not use (40 atoms): 13 s on 4 vCPUs (AMD EPYC).", "r²SCAN single point, 2 runs (40 atoms): 12 s (24 k-points, spin-polarised) and 18 s (100 k-points) on 16 vCPUs (AMD EPYC).", "r²SCAN relaxation (40 atoms, 24 k-points, 6 steps): 14 s on 16 vCPUs (AMD EPYC).", "r²SCAN single point with band energies, 2 runs (40 atoms, 24 k-points): 14 s (bands at 16 k-points) and 18 s (bands at 47 k-points) on 16 vCPUs (AMD EPYC).", "Together these used 21 vCPU-minutes."]}}